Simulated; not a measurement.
{"formula": "Rh3Bi2Te2", "space_group": "P2_1/c", "property": "electric field gradients and quadrupole couplings", "method": {"name": "r²SCAN", "program": "dft", "known_error": "In our tests on 74 crystals, 83 quadrupole couplings of various elements lay typically 10% from the measured ones, and within 25% four times in five, though small ones can be far off."}, "notes": ["The gradients are for atoms at rest. Vzz is the tensor's principal value of largest size. A coupling is the size of eQVzz/h, for the isotope's tabulated quadrupole moment Q (Stone, IAEA, INDC(NDS)-0833, 2021, and for Bi arXiv:2503.19488). A site's number counts its element's sites in the structure's order. The gradients are calculated with harder PAW data than usual, which can change the gradients at elements other than Bi by about a tenth.", "Spin–orbit coupling is left out, which can move the gradients at and beside Bi and Te. In our tests it moved some heavy elements' by next to nothing, and Bi's in Bi₂Se₃ by over half."], "caution": "Some of these results are doubtful; see the notes after them.", "structure": {"cell": {"a": 6.841, "b": 6.982, "c": 7.013, "beta": 107.91}, "sites": [["Rh", "2a", 0, 0, 0], ["Rh", "4e", 0.2709, 0.0197, 0.7471], ["Bi", "4e", 0.132, 0.6577, 0.8808], ["Te", "4e", 0.3658, 0.1577, 0.1164]], "relaxed_in": "r²SCAN", "starting_structure": "a calculated one from the Alexandria database"}, "values": {"sites": {"Rh1": {"Vzz_1e21_V_per_m2": 1.97, "asymmetry": 0.77}, "Rh2": {"Vzz_1e21_V_per_m2": 2.83, "asymmetry": 0.79}, "Bi": {"Vzz_1e21_V_per_m2": 35.4, "asymmetry": 0.87, "Vzz_axis": "at 80° to its shortest bond (to Rh)", "isotope": "209Bi", "quadrupole_coupling_size_MHz": 361, "highest_NQR_line_MHz": 56.4}, "Te": {"Vzz_1e21_V_per_m2": -8.01, "asymmetry": 0.91}}}, "ground_state": {"method": "r²SCAN", "program": "dft", "energy_above_hull_meV_per_atom": 64, "magnetic_order": "none"}, "notes_on_the_results": {"notes": ["By Löwdin's projections, Bi's p orbital along the axis of Vzz holds 0.94 electrons, and the two across it 1.08 each on average. These counts move charge from anions to cations, so they compare only between sites with like neighbours, and to about 0.03 electron. In our tests an imbalance of under 0.2 electron followed the gradient poorly.", "At Rh1, Rh2 and Te, a coarser mesh of k-points may change the gradient by up to a quarter, or by 0.04 × 10²¹ V/m² where it is small.", "Where the asymmetry is near 1, Vzz's sign and axis say little."]}, "run_times": {"this_property": ["r²SCAN single point with electric field gradients, 2 runs (14 atoms, 800 eV cutoff): 63 s (280 k-points) and 3.3 min (576 k-points) on 16 vCPUs (Intel Xeon).", "r²SCAN single point (14 atoms, 280 k-points): 41 s on 16 vCPUs (Intel Xeon).", "Together these used 80 vCPU-minutes."]}}